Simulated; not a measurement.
{"formula": "VRhPd", "space_group": "Cmcm", "property": "magnetic moments under pressure", "method": {"name": "r²SCAN, from cells of slightly less and more volume with the shape and atoms relaxed, at 0 K", "program": "dft", "known_error": "In our tests of r²SCAN on three strongly magnetic metals, the net moment's fall with pressure was within 12% of the measured one in two of them, but three times too small in YFe₂, and in 29 crystals whose d ln m/d ln V was 1 or more, another meta-GGA found no magnetic order in half, and typically differed by a factor of two in the rest."}, "notes": ["The remaining notes are on the crystal's structure and ground state.", "r²SCAN can give a metal moments that are too large, or that the real one lacks, and can choose the wrong order."], "structure": {"cell": {"a": 2.783, "b": 13.829, "c": 4.331}, "sites": [["V", "4c", 0, 0.1034, 0.25], ["Rh", "4c", 0, 0.443, 0.25], ["Pd", "4c", 0, 0.7715, 0.25]], "relaxed_in": "r²SCAN", "starting_structure": "a calculated one from the Alexandria database"}, "values": {"log_moment_slope_with_log_volume": 6.17, "hydrostatic_bulk_modulus_GPa": 216}, "ground_state": {"method": "r²SCAN", "program": "dft", "energy_above_hull_meV_per_atom": 34, "magnetic_order": "antiferromagnetic"}, "notes_on_the_results": {"notes": ["With 2% less and more volume (steps of 0.02 in ln V), and the shape and atoms relaxed, in the same magnetic order, the pressure changes by +4.58 and −4.06 GPa, which is a bulk modulus of 216 GPa. Each 1% of volume changes a by 0.31%, b by 0.35% and c by 0.34%.", "The integral of the spin density's size, which is 0.38 μB per atom, changes by −11.20% when squeezed and by +13.48% when stretched, so d ln m/d ln V is 6.17."]}, "run_times": {"this_property": ["r²SCAN relaxation in a fixed cell, 8 runs (12 atoms, 540 k-points, spin-polarised): from 22 s (3 steps) to 51 s (4 steps) on 16 vCPUs, summing to 5.1 min."]}}